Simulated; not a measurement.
{"formula": "UFe4P12", "space_group": "Im-3", "property": "surface energy and band edges", "of": {"face": "(1 1 0)", "terminations": ["half a plane of P, with Fe2P2 at 0.82 Å beneath it as cut", "half a plane of P, with P at 0.82 Å beneath it as cut"]}, "method": {"name": "r²SCAN on a slab", "program": "dft", "known_error": "Magnets with a gap are untested, and on ten faces of other crystals ionisation energies were on average 0.8 eV too low in r²SCAN and 0.4 eV off in HSE06, and up to 1.7 and 1.1 too low."}, "notes": ["The slab was started in the crystal's magnetic order, and no other was tried at the face.", "Its f electrons can settle in other orbitals than the crystal's, which isn't checked directly. In our tests that moved a metal's surface energy by about 0.1 J/m², and made an oxide's far too high.", "The band edges are the crystal's own, and leave out the face's states in the gap, which either side may hold.", "The moments are sizes, for each element's outermost atoms, however deep those lie. Each is within a sphere whose radius is about 0.4 of its atom's shortest bond, so a change in that bond at the face changes the value by that alone.", "The cut leaves half of one plane on each side, and a face that ends in a whole plane can have very different values.", "The slab's two sides differ, so its energy and stress are their means, and any pair of numbers is in the order of the terminations.", "The slab's atoms weren't shaken in DFT, so any distortion that orders the orbitals at the face may have been missed. In our tests with a U on six faces whose ions have a choice of orbitals, shaking lowered two surface energies, by 12 and 23%.", "The slab is bare and stoichiometric. A learned potential (PET-OMat) chose its cut and starting positions, from which r²SCAN relaxed it, with its middle held. A reconstruction may have been missed.", "The remaining notes are on the crystal's structure and ground state.", "A partly filled 5f shell has several states in r²SCAN, and a calculation can end in one that is up to 0.1 eV per atom above the lowest, with another gap and another ranking of the magnetic orders.", "The ground state's moments on uranium are the spins alone, without the orbital moments that spin–orbit coupling brings. The real moments on uranium, and their order, may be quite different, or they may vanish.", "r²SCAN can choose the wrong magnetic order, or give one to a crystal that really has none."], "caution": "Some of these results are doubtful; see the notes after them.", "structure": {"cell": {"a": 7.746}, "sites": [["U", "2a", 0, 0, 0], ["Fe", "8c", 0.25, 0.25, 0.25], ["P", "24g", 0, 0.1511, 0.35]], "relaxed_in": "r²SCAN", "starting_structure": "a calculated one from the Materials Project", "slab": {"atoms": 136, "thickness_A": 21.9, "surface_cell": {"a": 6.71, "b": 12.85, "gamma": 100.1}}}, "values": {"mean_surface_energy_J_per_m2": 1.82, "ionisation_energy_eV": [5.01, 5.41], "electron_affinity_eV": [4.63, 5.03], "filled_surface_states_above_valence_top_eV": 0.13, "empty_surface_states_below_conduction_bottom_eV": 0.11, "mean_tensile_surface_stress_averaged_over_directions_N_per_m": -0.2, "outer_atoms_move_out_from_slab_middle_A": [{"P": {"least": -0.19, "greatest": -0.04}}, {"P": 0.04}], "moment_within_spheres_of_topmost_atoms_μB": [{"U": 1.9}, {"U": 2.17}], "their_moment_within_spheres_in_the_crystal_μB": [{"U": 1.91}, {"U": 1.91}]}, "ground_state": {"method": "r²SCAN", "program": "dft", "energy_above_hull_meV_per_atom": 0, "magnetic_order": "ferromagnetic", "kind_of_order_is_decided_in_this_method": false}, "notes_on_the_results": {"notes": ["Those differ slightly, which adds to the error of any difference between the runs, and can by itself fail a check.", "A calculation of the band edges in HSE06 failed.", "The cut breaks 9.4 Fe–P (2.22 Å), 7.1 P–P (2.32 to 2.33 Å) and 4.7 U–P (2.95 to 2.96 Å) bonds per nm², besides 4.7 U–Fe (3.35 Å) contacts, for the two new faces together.", "The values leave out spin–orbit coupling, which takes the crystal's gap from 0.38 to 0.35 eV, and can move both band edges.", "Another cut of this face gives 1.8 J/m², as the mean of its two sides.", "Another cut of this face gives 1.69 J/m².", "The remaining notes are on the crystal's structure and ground state.", "In r²SCAN, a gap as narrow as this crystal's is often half the real one, or less."]}, "run_times": {"this_property": ["The learned potential PET-OMat, first guess at the structure, which DFT may not use (34 atoms): 9 s on 4 vCPUs (Intel Xeon).", "The learned potential PET-OMat, screening and relaxations of candidate slabs, 5 runs: from 8 s (at most 96 atoms) to 5.2 min (at most 96 atoms, 2 faces) on 16 vCPUs, summing to 12 min.", "r²SCAN single point, 29 runs (spin-polarised): from 20 s (34 atoms, 81 k-points) to 43 min (170 atoms, 16 k-points, cell with vacuum) on 16 vCPUs, summing to 3.5 h.", "r²SCAN single point, 7 runs (spin-polarised, cell with vacuum): from 7.7 min (170 atoms, 25 k-points) to 53 min (170 atoms, 49 k-points) on 32 vCPUs, summing to 3.6 h.", "r²SCAN relaxation in a fixed cell, 12 runs (spin-polarised, cell with vacuum): from 74 s (34 atoms, 16 k-points, 6 steps) to 36 min (136 atoms, 8 k-points, 21 steps) on 16 vCPUs, summing to 2.0 h.", "r²SCAN relaxation in a fixed cell, 3 runs (spin-polarised, cell with vacuum): from 9.8 min (136 atoms, 18 k-points, 7 steps) to 66 min (170 atoms, 15 k-points, 9 steps) on 32 vCPUs, summing to 1.8 h.", "r²SCAN relaxation in a fixed cell (102 atoms, 16 k-points, spin-polarised, cell with vacuum, 4 steps): 53 min on 32 vCPUs (AMD EPYC).", "r²SCAN single point (102 atoms, 25 k-points, spin-polarised, cell with vacuum): 68 min on 32 vCPUs (Intel Xeon).", "r²SCAN relaxation in a fixed cell, with its SCF unconverged, 2 runs (170 atoms, 16 k-points, spin-polarised, cell with vacuum): 5.7 to 14 h each on 32 vCPUs (Intel Xeon).", "r²SCAN relaxation in a fixed cell, out of memory (170 atoms, 16 k-points, spin-polarised, cell with vacuum): 9 s on 32 vCPUs (Intel Xeon).", "HSE06 single point with band energies, 2 runs (17 atoms, 3×3×3 k-mesh, bands at 4 k-points, spin-polarised): 1.7 to 4.6 min each on 16 vCPUs (AMD EPYC).", "PBEsol+U single point, 2 runs (17 atoms, 16 k-points, spin-polarised): 14 to 17 s each on 4 vCPUs (AMD EPYC).", "PBEsol+U search for the lowest filling of the orbitals (17 atoms, 16 k-points, spin-polarised, light settings): 71 s on 4 vCPUs (AMD EPYC).", "r²SCAN single point with band energies (17 atoms, 3×3×3 k-mesh, bands at 1 k-point, spin-polarised): 20 s on 4 vCPUs (Intel Xeon).", "r²SCAN single point with band energies, 2 runs (spin-polarised): 12 s (17 atoms, 100 k-points, bands at 1 k-point) and 24 min (136 atoms, 15 k-points, bands at 17 k-points, cell with vacuum) on 16 vCPUs.", "HSE06 single point, with its SCF unconverged (34 atoms, 9 k-points, spin-polarised, cell with vacuum): 2.4 min on 16 vCPUs (AMD EPYC).", "HSE06 single point, with its SCF unconverged, 6 runs (spin-polarised, cell with vacuum): from 11 min (68 atoms, 6 k-points) to 88 min (102 atoms, 9 k-points) on 32 vCPUs, summing to 3.8 h.", "HSE06 single point (34 atoms, 9 k-points, spin-polarised, cell with vacuum): 2.3 h on 16 vCPUs (AMD EPYC).", "HSE06 single point, unfinished, 2 runs (68 atoms, 6 k-points, spin-polarised, cell with vacuum): 6.3 h each on 32 vCPUs (Intel Xeon).", "Together these used 1532 vCPU-hours.", "These runs were for 6 cuts of its faces together."]}}